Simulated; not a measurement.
{"formula": "Ba3Y2OsO9", "space_group": "P-3m1", "property": "Mössbauer parameters", "of": {"nucleus": "189Os"}, "method": {"name": "r²SCAN", "program": "dft", "known_error": "These runs use the DFT code's usual PAW data, as the ground state did."}, "notes": ["The parameters are for atoms at rest. Velocities are for the γ ray of 36.2 keV. The coupling is eQVzz, for the ground level's tabulated quadrupole moment Q of +860 mb (Stone, IAEA, INDC(NDS)-0833, 2021).", "The hyperfine field rests on the calculated magnetic order, leaves out its orbital and dipolar parts, which can be as large, and isn't given as a value. It has hardly been tested at this nucleus, and may be several times off.", "The isomer shift is against a source of ¹⁸⁹Ir, from the density at the nucleus by a straight line that is fitted to the measured shifts of 5 sites. So few sites, none of them in an alloy, make the known error itself unsure, and three of them are complex ions, which we calculated in salts of our own choice. We haven't compared this nucleus's calculated couplings with measured ones.", "Spin–orbit coupling is left out, which can move the gradients at and beside Os. In our tests it moved some heavy elements' by next to nothing, and Bi's in Bi₂Se₃ by over half.", "The gradients are those of the magnetic state, whose order, uneven filling of the orbitals or slight distortion can give a site a gradient or an asymmetry that the structure's symmetry forbids.", "The gradient at Os depends on how its open d shell is filled, which spin–orbit coupling, left out here, can change. In our tests on four salts of Fe with nearly degenerate d orbitals, the splittings were mostly 1.6 to 3 times too large.", "The remaining notes are on the crystal's structure and ground state.", "Without a U, r²SCAN can turn an insulating oxide or halide with moments into a metal.", "The magnetic orders were compared without spin–orbit coupling, which is strong on Os, and can change which is lowest.", "r²SCAN can give a metal moments that are too large, or that the real one lacks, and can choose the wrong order."], "caution": "Some of these results are doubtful; see the notes after them.", "values": {"sites": {"Os": {"isomer_shift_mm_per_s": -1.0, "quadrupole_coupling_mm_per_s": -1.44, "Vzz_1e21_V_per_m2": -2.03, "asymmetry": 0, "Vzz_axis": "along c", "contact_hyperfine_field_T": null}}}, "structure": {"cell": {"a": 6.025, "c": 7.345}, "sites": [["Ba", "1a", 0, 0, 0], ["Ba", "2d", "1/3", "2/3", 0.3153], ["Y", "2d", "1/3", "2/3", 0.8276], ["Os", "1b", 0, 0, 0.5], ["O", "3e", 0.5, 0, 0], ["O", "6i", 0.1516, 0.8484, 0.6489]], "relaxed_in": "r²SCAN", "starting_structure": "a guess, made by putting other elements into another crystal's structure, and relaxing or resizing it with learned potentials"}, "ground_state": {"method": "r²SCAN", "program": "dft", "energy_above_hull_meV_per_atom": 6, "magnetic_order": "ferromagnetic", "kind_of_order_is_decided_in_this_method": false}, "notes_on_the_results": {"notes": ["At Os, a coarser mesh of k-points changes the quadrupole coupling by 0.10 mm/s.", "At Os the calculation gives a contact hyperfine field of −76.8 T, counted as positive along the crystal's net spin moment.", "By Löwdin's projections in the DFT code, Os's d orbitals hold 5.57 electrons, and dxy + dx²−y² − (dxz + dyz)/2 − dz² is −0.06, with z along the axis of Vzz. These counts move charge from anions to cations, so they compare only between sites with like neighbours, and to about 0.03 electron. A positive imbalance makes Vzz more positive, but uneven p orbitals, which aren't counted, often outweigh it.", "The remaining notes are on the crystal's structure and ground state.", "The magnetic order is undecided, since the lowest states are too close to rank with confidence.", "The Os ions lie on a symmetry axis and, by a rough count from the net moment, may have their d level partly filled. Uniform strains that split it led to no clearly lower state, but no run started from a Jahn–Teller distortion that alternates from ion to ion. So r²SCAN could have missed a gap that needs such a distortion, or an order of the orbitals or charges.", "The ground state's Fermi level lies about 0.5 eV above a gap of about 0.5 eV, with 2 electrons between them for every 15 atoms, and about 0.2 eV below a gap of about 0.5 eV, with 1 hole between them for every 15 atoms.", "Spin–orbit coupling takes the ground state's density of states at the Fermi level from 0.38 to 0.25 per eV per atom."]}, "run_times": {"this_property": ["r²SCAN single point with electric field gradients (15 atoms, 972 k-points, spin-polarised): 3.8 min on 4 vCPUs (Intel Xeon).", "r²SCAN single point with electric field gradients on a coarser k-mesh as a check (15 atoms, 448 k-points, spin-polarised): 2.0 min on 4 vCPUs (Intel Xeon).", "r²SCAN single point (15 atoms, 8×8×8 k-mesh, spin-polarised): 42 s on 16 vCPUs (Intel Xeon).", "Together these used 35 vCPU-minutes."]}}